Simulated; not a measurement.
{"series": "Capture at the levels of Sb_Si–Te_Si in silicon", "what_changes": "the charge", "about": "These values are gathered from the members' own records, and the series may have further members that aren't given here. A pair of members is compared in the methods that have both. The methods disagree on it if two put it in opposite orders, each by more than any stated margin, and it's otherwise too close to tell if one is within that margin. Signs are counted likewise. A percentage is null where the mean size is within the margin. Agreement between methods doesn't show that they're right.", "quantities": [{"quantity": "the level above the valence band, in eV", "methods_and_checks": ["DFT, in supercells of 120 to 224 sites, with the screened hybrid HSE06, r²SCAN with 1/ε∞ of exact exchange (DD-r²SCAN), the middle-range hybrid HISS and plain r²SCAN. Each has its own band edges and its own curves, along the line between the two charges' minima. A small v is a vacancy. HSE06's levels passed their lab check, missing 55 measured ones, mostly in Si, Ge and GaN, by 0.13 eV on average (10% of the gap), while HISS's and r²SCAN's failed it. HSE06's differences within a host missed by 0.14 eV, nearly their own mean size, its only three in oxides were about 0.4 eV too shallow, and no gate oxide or silicon nitride was checked."], "members": [{"member": "(+3/+2)", "note": "Its own record has further notes. It's outside the gap in DD-r²SCAN and r²SCAN.", "HSE06": 0.07, "DD-r²SCAN": 0.0, "HISS": 0.23, "r²SCAN": -0.18}, {"member": "(+2/+1)", "note": "Its own record has further notes. In Sb_Si–Te_Si(+1), Te has left its site.", "HSE06": 0.24, "DD-r²SCAN": 0.28, "HISS": 0.46, "r²SCAN": 0.08}, {"member": "(+1/0)", "note": "Its own record has further notes. In Sb_Si–Te_Si(+1), Te has left its site. In Sb_Si–Te_Si(0), Te has left its site.", "HSE06": 1.06, "HISS": 1.35, "r²SCAN": 0.71}]}, {"quantity": "the mean of the two charges' relaxation energies, in eV", "methods_and_checks": ["DFT, in supercells of 120 to 224 sites, with the screened hybrid HSE06, r²SCAN with 1/ε∞ of exact exchange (DD-r²SCAN), the middle-range hybrid HISS and plain r²SCAN. Each has its own band edges and its own curves, along the line between the two charges' minima. A small v is a vacancy. These missed their lab check: 20 in HSE06, mostly in GaN, were too large by 0.17 eV on average (53% of their mean), as an offset and not a factor, though changes within a host were good to 28%."], "members": [{"member": "(+3/+2)", "note": "Its own record has further notes.", "HSE06": 0.2, "DD-r²SCAN": 0.19, "HISS": 0.25, "r²SCAN": 0.16}, {"member": "(+2/+1)", "note": "Its own record has further notes. In Sb_Si–Te_Si(+1), Te has left its site. r²SCAN's rests on an extended curve.", "HSE06": 0.42, "DD-r²SCAN": 0.4, "HISS": 0.48, "r²SCAN": 0.34}, {"member": "(+1/0)", "note": "Its own record has further notes. In Sb_Si–Te_Si(+1), Te has left its site. In Sb_Si–Te_Si(0), Te has left its site.", "HSE06": 0.03, "DD-r²SCAN": 0.04, "HISS": 0.03, "r²SCAN": 0.03}], "agreement": {"margin": 0.03, "all methods": {"on_each_member's_sign": {"disagree": 0}, "on_each_pair's_order": {"agree": 3, "disagree": 0}}, "DD-r²SCAN against HSE06": {"on_each_member's_sign": {"disagree": 0}, "on_each_pair's_order": {"agree": 3, "disagree": 0}, "mean_difference": -0.00667, "mean_absolute_difference_as_percent_of_the_mean_size": 6.2, "mean_absolute_difference_in_changes_between_members_as_percent_of_their_mean_size": 7.7}, "HISS against HSE06": {"on_each_member's_sign": {"disagree": 0}, "on_each_pair's_order": {"agree": 3, "disagree": 0}, "mean_difference": 0.0367, "mean_absolute_difference_as_percent_of_the_mean_size": 16.9, "mean_absolute_difference_in_changes_between_members_as_percent_of_their_mean_size": 15.4}, "r²SCAN against HSE06": {"on_each_member's_sign": {"disagree": 0}, "on_each_pair's_order": {"agree": 3, "disagree": 0}, "mean_difference": -0.04, "mean_absolute_difference_as_percent_of_the_mean_size": 18.5, "mean_absolute_difference_in_changes_between_members_as_percent_of_their_mean_size": 20.5}}}, {"quantity": "the classical barrier to capturing a hole, in eV, where the level is in the gap and the curves give one under 2.5", "methods_and_checks": ["DFT, in supercells of 120 to 224 sites, with the screened hybrid HSE06, r²SCAN with 1/ε∞ of exact exchange (DD-r²SCAN), the middle-range hybrid HISS and plain r²SCAN. Each has its own band edges and its own curves, along the line between the two charges' minima. A small v is a vacancy. These missed their lab check: half of 16 in HSE06 were 0.12 to 2.3 eV where the measured activation energy is under 0.09, so a high one doesn't show that the real capture is slow."], "members": [{"member": "(+3/+2)", "note": "Its own record has further notes.", "HSE06": 0.02, "HISS": 0.0}, {"member": "(+2/+1)", "note": "Its own record has further notes. In Sb_Si–Te_Si(+1), Te has left its site.", "HSE06": 0.09, "DD-r²SCAN": 0.06, "HISS": 0.02}, {"member": "(+1/0)", "note": "Its own record has further notes. In Sb_Si–Te_Si(+1), Te has left its site. In Sb_Si–Te_Si(0), Te has left its site. HSE06's is over 2.5."}]}]}